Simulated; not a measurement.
{"film": "Ru", "face": "Ru(0001)", "precursor": "Ru(EtCp)2", "co_reactants": ["(CH3)3CNH2"], "abbreviations": {"EtCpH": "1-ethylcyclopentadiene, C7H10", "EtCp": "ethylcyclopentadienyl, C7H9"}, "about": "A calculated cycle of thermal atomic layer deposition (ALD), in growth on one face of the film itself, so it says nothing of nucleation on another material. Its values are calculated, and use a measurement only where they say so. The precursor and the process may never have been tried, and volatility wasn't calculated. * marks an adsorbed species, (g) a gas and (s) a solid. Formulas show which atoms are joined, and no multiple bonds.", "caveat": "In rev-vdW-DF2's tests of this slab with Cl, CO and an adatom, a finer k-mesh than the energies' moved an energy of adsorption by up to 0.01 eV (0.5%), a wider cell (where the site was the same) by 0.01 eV (0.6%), and more held layers by 0.07 eV (3.3%), where the percentages are of those energies' mean size.", "series": ["Thermal ALD on Ru(0001) with (CH3)3CNH2, in which the metal's precursor changes", "Thermal ALD on Ru(0001) from Ru(EtCp)2, in which the co-reactant changes", "Thermal ALD from Ru(EtCp)2 and (CH3)3CNH2, in which the film or its face changes"], "conditions": "Ru(EtCp)2 at 10 Pa for 2 s, then (CH3)3CNH2 at 100 Pa for 10 s, each followed by 5 s in vacuum.", "method": {"slab": "The slab was cut from the crystal at rev-vdW-DF2's lattice (a = 2.711, c = 4.276 Å), and is 6.4 Å thick, with its lowest 50% of atoms held.", "dft": "Plane-wave PAW DFT in our DFT code. Each adsorbed fragment and each step was calculated alone on a slab about 11 to 14 Å wide. Learned potentials proposed poses and paths, and rev-vdW-DF2 gave the structures and the adsorbates' harmonic vibrations. r²SCAN+rVV10, optB88-vdW and RPBE are single points on those. optB88-vdW is close kin to rev-vdW-DF2, so their agreement shows little. RPBE has no dispersion, and can leave a molecule unbound on those structures, which acts as a false barrier to its landing, so its kinetics means little for bulky precursors.", "network": "The steps were listed by rule: the loss of each ligand, the scissions of small fragments, chosen transfers of H and of ligands, and the ways to volatile products. A step outside that list may be faster. A metal complex or silane that any of our cycles doses is taken only in the pose in which it lands, even where a step makes it on the face. Some have a form that is lower by 0.2 to about 2 eV, so such a step can be far too slow. A larger ligand breaks down only by the one or two routes that a rough search with the learned potential PET-MAD found easiest, and takes H in one order. That choice matters: for one Ru precursor, adding other cycles' carbon fragments cut the growth 7 to 600 times, and the precursor's own deposition thousands of times.", "rates": "Harmonic transition-state theory, on the adsorbates' own modes less a saddle's lowest, with those under 50 cm⁻¹ raised to that, and ideal gases with their full entropy. There's no tunnelling, and equivalent paths count once. Diffusion and a molecule's landing in its adsorbed state are assumed to have no barrier. An atom joins or leaves a solid, with no barrier, as a bare adatom. On a flat face a lone one usually lies well above the solid, so the last ligand may leave more easily at a real step or island. A metal atom can also do so with one of the face's O, as at a kink, and in a further run with one halogen. Either can give etching, which may or may not be real. Where DFT's layers of a compound film's own elements, or of Al or Zn, gather into islands, atoms also pass straight between those and the solids, which can speed etching as well as growth, though a step's values are a lone adatom's. Other atoms first have to leave theirs.", "simulation": "Our own mean-field rate equations, with 15 sites a nm² and nothing fitted to measurements, ran from the clean face for up to 100 cycles. Residues can go on building up for thousands, so even a growth that isn't marked as still changing may later fall, or stop. By-products never return, one with a metal, Si or B but no C or H leaves no faster than its vapour pressure in that functional allows (where it isn't also a reactant, and the calculated solids and 100 Pa of O2 can make it up; RPBE's is often many powers of ten above the others', and can give false etching), and the face keeps its structure. In a cycle, residues stay on top and block the face, and a solid that their chemical potentials favour is only noted. The precursor was also run by itself, on the steps that all its cycles on this face share, and once more with its metal's carbides, nitrides, oxides and phosphides free to grow and one atomic layer of the film within reach. Any carbon of its own can also become graphite, with no barrier, in a third such run, and in no other. In those three its own O, and its N except on a nitride, are crowded as its other fragments are. No other solid has a surface of its own, so the model can miss the growth of an oxide that ends a real window. The cycles ended sooner only where they repeated exactly, or were very slow to integrate. Any others are marked as still changing if their deposit varied by over 5% plus 0.005 atoms a nm² in the last 30, unless they swing. A swing's mean can depend on the time steps. Bare foreign adatoms that are under 1e-20 a site name no solid, unless the face also holds islands of them, or bare carbon chains.", "crowding": "A fragment's binding weakens as in DFT's layers of it, or of one with the same two or more atoms other than H, and steeply beyond the densest, which a small cell can make too sharp for a large ligand. Any other, and NH3, is raised by the layer's spreading pressure times its van der Waals footprint, and if it's volatile by at most its binding. Any attraction in DFT's layers is left out, unless single atoms gather into islands. A gas with a calculated vapour pressure counts as volatile above 1e-4 Pa, a sharp switch that can itself start or stop the growth. Only this cycle's own layers lend their curves, so another cycle on this face may crowd the same fragment differently. A molecule that may lie on top of the layer takes almost no room, so one that evaporates slowly can pile up past a layer. A metal complex's saddle is raised as its reactants are, and any other by the mean of its two sides. There are no hydrogen bonds between unlike species, so NH3 and H2O are hindered too much. In 5678 of our rev-vdW-DF2 calculations of a fragment or a saddle in a layer of another, made after this rule was chosen, the mean rise was 0.52 eV, and 0.80 eV by this rule, whose mean error was 0.50 eV (77% of the rises' mean size). 40% of those layers were of O, CO, Cl or F, and 75% on pure metals. A full layer can jam, since a step's products need their whole size in it, which can give a false lack of growth. Growth can be very sensitive to those sizes: making one residue 7% smaller cut one cycle's a hundredfold, and giving fragments that differ only in H their own sizes, in place of one, moved some onsets by over 200 K, in several functionals alike. The model also assumes that H crowds only H, that bare metal atoms crowd only each other, that a co-reactant's own O, N, halogen, Si, B, Al or Zn species crowd only each other (but for O beside a halide or oxide precursor), and that all the rest crowd each other. In DFT's layers those groups do crowd each other. The assumption stands in for a real layer's defects and for reactions on top of it, so the groups' amounts can add up to more than a real face holds. One further run has a single group. Where a layer was calculated in two cells, and its lone fragment binds more strongly in the wider one than in the narrower, that gain is left out, as is any smaller repulsion."}, "checks_against_measurements": ["This model missed our pass mark against published processes (70% of each outcome right, and temperatures within 50 K, better than guessing their median and 75% in order). So did an earlier version, whose cases guided its changes. It ran at its own doses, on flat faces, and is fitted to no case, but wasn't built blind to any. Growth counted, self-limited or not, at any temperature that the paper tried, unless one foreign solid stayed favoured. The figures are rev-vdW-DF2's. Its new cases are too few for a pass. Of 6 processes that grew the metal, it grew it in 3, but all of those are just old cases with one more dose. In 6 that grew an oxide or a nitride, it grew no metal, but nothing else either. For 7 precursors, its temperatures of decomposition were a mean 219 K from the published ones (42% of the absolute temperature; +162 K with its sign), or 120 K (23%; +40 K) if their carbon can become graphite, against 85 K for guessing their median. Many of the published ones are only upper bounds, and one is disputed. On the old cases, which are no test of the changes, it grew the metal in 19 of the 24 that did (RPBE in 4, and rev-vdW-DF2 in 2 if every adsorbate crowds every other), and wrongly in 3 of the 11 that didn't. It was off by 78 K (16%; +58 K) in 18 lowest reported temperatures of growth, against 47 K for guessing, and by 267 K (50%; +255 K) in 8 of decomposition, or 126 K (24%; +37 K) with graphite, against 86 K. Temperatures outside 50 to 650 °C count as those ends, and without graphite 9 of the 15 precursors didn't decompose below 650 °C. Most of the processes that grew the metal burn the ligands of Ru, Rh or Ir, and none confirms the model's growth from a chloride, or of a silicide or an aluminide.", "Against the tabulated enthalpies of 26 whole reactions of 12 precursors (halides, carbonyls and RuO₄), for each molecule of precursor, the mean absolute error was 1.57 eV (47% of the mean size) in rev-vdW-DF2, 1.59 (47%) in r²SCAN+rVV10, 1.94 (57%) in optB88-vdW and 1.76 (52%) in RPBE. Every one was too far uphill in every method, so the methods' spread doesn't show this error. VASP repeated three of them in all but RPBE, and was a further 0.05 to 0.36 eV uphill (2% to 13% of the error). In rev-vdW-DF2, 93 differences between them of over 0.3 eV (5.1 on average) were 15% off, and 95% had the right sign. So rev-vdW-DF2 missed our pass mark (0.5 eV and 15%). For 3 that burn two precursors' ligands, the mean absolute error was 5.53 eV (8.9% of the mean size) in rev-vdW-DF2, 4.46 (7.1%) in r²SCAN+rVV10, 5.67 (9.1%) in optB88-vdW and 4.88 (7.8%) in RPBE. So rev-vdW-DF2 missed our pass mark (the same).", "Against 15 barriers of small molecules on Ru, Rh, Ir and NiAl, derived from measurements (three are those of functionals that match molecular beams, one of them RPBE), the mean absolute error was 0.41 eV (46% of the mean size) in rev-vdW-DF2, 0.50 (55%) in r²SCAN+rVV10, 0.35 (39%) in optB88-vdW and 0.16 (18%) in RPBE. On average rev-vdW-DF2 put the 7 from the gas 0.56 eV (77%) too low, the 5 splittings on the surface 0.29 eV (31%) too low and the 3 recombinations 0.28 eV (22%) too high. In rev-vdW-DF2, 29 differences between them of over 0.2 eV (0.87 on average) were 58% off, and 86% had the right sign. So rev-vdW-DF2 missed our pass mark (0.2 eV and 25%, with differences under 50% off and 85% right in sign). RPBE met it. Trends between faces are barely tested. No measured case had a halogen, a precursor or a large ligand, or was on Mo or a silicide.", "Against 9 binding energies of H, O and small molecules on Ru, Rh and Ir, derived from measurements, the mean absolute error was 0.33 eV (29% of the mean size) in rev-vdW-DF2, 0.49 (43%) in r²SCAN+rVV10, 0.33 (29%) in optB88-vdW and 0.29 (25%) in RPBE. In rev-vdW-DF2, all of them were too strong. RPBE's error is mostly that of NH₃ and two alkanes, which it binds too weakly or not at all. In rev-vdW-DF2, 7 differences between them of over 0.2 eV (0.61 on average) were 25% off, and 100% had the right sign. So rev-vdW-DF2 missed our pass mark (0.2 eV and 25%, with differences under 50% off and 85% right in sign). Trends between faces are barely tested. No measured case had a halogen, a precursor or a large ligand, or was on Mo or a compound."], "this_network": {"fragments": 89, "steps": {"with a saddle": 128, "with an estimated top": 1}, "layers": 12}, "how_steps_are_given": "Each functional's list is the reaction energy and the barrier (electronic, in eV), and log10 of the rate constant per second at 200, 300 and 400 °C. All are for the bare face, and count from reactants that lie apart, so crowding changes them. A rate is the constant times each reactant's coverage, and a landing's is for one site at its dose's pressure. The bonds and the prefactor are rev-vdW-DF2's, and the prefactor goes with the electronic barrier at 300 °C. The lists of fastest steps rank only scissions, chosen transfers and desorption, and not additions or most other reverse steps, which may be faster.", "cycle": {"simulation": "rev-vdW-DF2's at 400 °C", "outcome": "no growth of Ru, with solid C favoured", "route": "A closed route for one unit of film, which doesn't run at any useful rate. It's pieced together from the commonest steps in any of that simulation's cycles, with a preference for taking up a co-reactant and for ordinary by-products.", "net": {"reaction": "Ru(EtCp)2(g) + 5/2 (CH3)3CNH2(g) → Ru(s) + 43/4 C2H4(g) + 5/2 HCN(g)", "electronic energy, and free energy at 200, 300 and 400 °C with each gas at 1 bar, in eV": {"rev-vdW-DF2": [12.72, 3.9, 2.27, 0.67], "r²SCAN+rVV10": [13.91, 5.09, 3.47, 1.86], "optB88-vdW": [12.02, 3.2, 1.58, -0.03], "RPBE": [9.77, 0.95, -0.68, -2.28]}, "agreement": "The functionals disagree on the sign at 300 °C, where they differ by up to 4.15 eV, or 208% of its mean size.", "by_other_methods": {"about": "Enthalpy at 298 K, partly from measurement. The gases and the solid's free atoms are in each method, in Gaussians, with rev-vdW-DF2's vibrations. The atoms condense by their elements' measured enthalpies of sublimation (CRC Handbook, 2000), and a compound forms from its elements in rev-vdW-DF2. It has no spin–orbit coupling, whose lowering of a heavy atom would put deposition further downhill. No rate or simulation uses it. Against the tabulated enthalpies of 12 reductions of gaseous halides and oxides by H₂, the mean absolute error was 0.46 eV (20% of the mean size) in ωB97M-V, 0.55 (23%) in ωB97M(2) and 0.35 (15%) in CCSD(T). So ωB97M-V missed our pass mark (0.5 eV and 15%). On the 26 reactions by which the slabs' methods were checked, the mean absolute error was 0.72 eV (21% of the mean size) in ωB97M-V, 0.85 (25%) in ωB97M(2) and 0.32 (9.4%) in CCSD(T). On the 3 that burn ligands, the mean absolute error was 1.68 eV (2.7% of the mean size) in ωB97M-V, 1.68 (2.7%) in ωB97M(2) and 0.32 (2.1%) in CCSD(T) (on the 1 that gave a value). No scored case had Rh or Ir.", "enthalpy_at_25_°C_eV": {"CCSD(T)": 11.31, "ωB97M-V": 11.53, "ωB97M(2)": 12.27}}}, "doses": [{"dose": "Ru(EtCp)2", "sum": "Ru(EtCp)2(g) + 45/2 CCHCHCCHC* + 20 CCHCHC* → Ru(s) + 20 CCHCHC(C)CHC* + 43/4 C2H4(g) + 45/2 CCHC*", "steps": [{"step": "Ru(EtCp)2(g) → Ru(EtCp)2*", "rev-vdW-DF2": [-1.45, 0.0, 3.7, 3.6, 3.6], "r²SCAN+rVV10": [-1.83, 0.0, 3.7, 3.6, 3.6], "optB88-vdW": [-1.45, 0.0, 3.7, 3.6, 3.6], "RPBE": [0.58, 0.58, -7.1, -5.9, -5.1]}, {"step": "Ru(EtCp)2* → Ru(cyclo[C(CHCH3)CHCHCHCH])(EtCp)* + H*", "rev-vdW-DF2": [-2.03, 0.39, 10.0, 10.5, 10.9], "r²SCAN+rVV10": [-2.22, 0.37, 10.3, 10.8, 11.1], "optB88-vdW": [-1.85, 0.52, 8.6, 9.4, 10.0], "RPBE": [-0.9, 0.7, 6.8, 7.9, 8.7], "bonds_at_the_saddle": "C–H 1.45 Å", "log10_prefactor": 14.0}, {"step": "Ru(cyclo[C(CHCH3)CHCHCHCH])(EtCp)* → Ru(EtCp)* + cyclo[C(CHCH3)CHCHCHCH]*", "rev-vdW-DF2": [-0.86, 0.1, 12.1, 12.3, 12.5], "r²SCAN+rVV10": [-0.89, 0.13, 11.8, 12.1, 12.3], "optB88-vdW": [-0.93, 0.07, 12.5, 12.7, 12.8], "RPBE": [-1.11, 0.18, 11.3, 11.6, 11.9], "bonds_at_the_saddle": "Ru–C 2.59 Å", "log10_prefactor": 13.2}, {"step": "Ru(EtCp)* → Ru(cyclo[C(CHCH3)CHCHCHCH])* + H*", "rev-vdW-DF2": [-0.16, 0.72, 6.3, 7.3, 8.1], "r²SCAN+rVV10": [-0.23, 0.71, 6.4, 7.4, 8.2], "optB88-vdW": [0.09, 0.83, 5.1, 6.3, 7.2], "RPBE": [0.87, 1.09, 2.3, 4.0, 5.3], "bonds_at_the_saddle": "C–H 1.62 Å", "log10_prefactor": 13.6}, {"step": "Ru(cyclo[C(CHCH3)CHCHCHCH])* → Ru* + cyclo[C(CHCH3)CHCHCHCH]*", "rev-vdW-DF2": [-0.47, 0.45, 7.8, 8.7, 9.4], "r²SCAN+rVV10": [-0.49, 0.44, 8.0, 8.9, 9.5], "optB88-vdW": [-0.51, 0.43, 8.1, 8.9, 9.6], "RPBE": [-0.56, 0.45, 7.9, 8.8, 9.4], "bonds_at_the_saddle": "Ru–C 2.54 Å", "log10_prefactor": 12.7}, {"step": "cyclo[C(CHCH3)CHCHCHCH]* → cyclo[C(CHCH2)CHCHCHCH]* + H*", "times": "2", "rev-vdW-DF2": [-0.41, 0.56, 8.0, 8.8, 9.4], "r²SCAN+rVV10": [-0.52, 0.54, 8.2, 9.0, 9.6], "optB88-vdW": [-0.26, 0.66, 6.9, 7.9, 8.7], "RPBE": [-0.18, 0.69, 6.5, 7.6, 8.4], "bonds_at_the_saddle": "C–H 1.38 Å", "log10_prefactor": 13.7}, {"step": "cyclo[C(CHCH2)CHCHCHCH]* → cyclo[C(CHCH)CHCHCHCH]* + H*", "times": "2", "rev-vdW-DF2": [-0.18, 0.42, 9.8, 10.3, 10.7], "r²SCAN+rVV10": [-0.22, 0.42, 9.8, 10.4, 10.8], "optB88-vdW": [-0.1, 0.49, 9.0, 9.7, 10.2], "RPBE": [-0.09, 0.5, 8.9, 9.6, 10.1], "bonds_at_the_saddle": "C–H 1.59 Å", "log10_prefactor": 14.0}, {"step": "cyclo[C(CHCH)CHCHCHCH]* → cyclo[C(CHC)CHCHCHCH]* + H*", "times": "2", "rev-vdW-DF2": [-0.24, 0.36, 10.5, 11.0, 11.4], "r²SCAN+rVV10": [-0.29, 0.35, 10.5, 11.0, 11.4], "optB88-vdW": [-0.18, 0.4, 10.0, 10.6, 11.0], "RPBE": [-0.21, 0.38, 10.2, 10.8, 11.2], "bonds_at_the_saddle": "C–H 1.61 Å", "log10_prefactor": 14.1}, {"step": "cyclo[C(CHC)CHCHCHCH]* → CHCHCHC(CH)CHC*", "times": "2", "rev-vdW-DF2": [0.29, 0.95, 3.1, 4.8, 6.0], "r²SCAN+rVV10": [0.22, 1.0, 2.5, 4.3, 5.5], "optB88-vdW": [0.44, 1.01, 2.5, 4.2, 5.5], "RPBE": [0.43, 1.0, 2.5, 4.3, 5.5], "bonds_at_the_saddle": "C–C 1.99 Å", "log10_prefactor": 13.1}, {"step": "CHCHCHC(CH)CHC* → CCHCHC(CH)CHC* + H*", "times": "2", "rev-vdW-DF2": [-0.34, 0.25, 11.5, 11.8, 12.1], "r²SCAN+rVV10": [-0.38, 0.25, 11.5, 11.8, 12.1], "optB88-vdW": [-0.31, 0.27, 11.2, 11.6, 11.9], "RPBE": [-0.33, 0.25, 11.4, 11.8, 12.0], "bonds_at_the_saddle": "C–H 1.60 Å", "log10_prefactor": 14.0}, {"step": "CCHCHC(CH)CHC* → CCHCHC(C)CHC* + H*", "times": "2", "rev-vdW-DF2": [-0.23, 0.34, 10.6, 11.2, 11.6], "r²SCAN+rVV10": [-0.27, 0.39, 10.1, 10.7, 11.2], "optB88-vdW": [-0.18, 0.29, 11.2, 11.6, 12.0], "RPBE": [-0.19, 0.18, 12.4, 12.6, 12.8], "bonds_at_the_saddle": "C–H 1.61 Å", "log10_prefactor": 14.2}, {"step": "CCHCHCCHC* → CCHCHC* + CHC*", "times": "9/2", "rev-vdW-DF2": [-0.03, 1.11, 2.3, 4.3, 5.7], "r²SCAN+rVV10": [-0.11, 1.12, 2.2, 4.2, 5.6], "optB88-vdW": [0.01, 1.16, 1.7, 3.8, 5.3], "RPBE": [-0.05, 1.13, 2.1, 4.1, 5.6], "bonds_at_the_saddle": "C–C 1.89 Å", "log10_prefactor": 14.0}, {"step": "CCHCHC* → CHCHC* + C*", "times": "49/2", "rev-vdW-DF2": [0.28, 1.3, -0.4, 1.9, 3.6], "r²SCAN+rVV10": [0.14, 1.3, -0.4, 2.0, 3.6], "optB88-vdW": [0.3, 1.33, -0.7, 1.7, 3.4], "RPBE": [0.34, 1.35, -1.0, 1.5, 3.2], "bonds_at_the_saddle": "C–C 2.00 Å", "log10_prefactor": 13.4}, {"step": "CHCHC* → CCHC* + H*", "times": "49/2", "rev-vdW-DF2": [0.09, 0.65, 7.6, 8.6, 9.3], "r²SCAN+rVV10": [0.06, 0.66, 7.5, 8.5, 9.2], "optB88-vdW": [0.17, 0.73, 6.7, 7.9, 8.7], "RPBE": [0.14, 0.7, 7.0, 8.1, 8.9], "bonds_at_the_saddle": "C–H 1.67 Å", "log10_prefactor": 14.3}, {"step": "CCHC* → CHC* + C*", "times": "2", "rev-vdW-DF2": [-0.33, 0.91, 4.3, 5.9, 7.1], "r²SCAN+rVV10": [-0.47, 0.86, 4.7, 6.3, 7.4], "optB88-vdW": [-0.3, 0.95, 3.9, 5.6, 6.8], "RPBE": [-0.27, 0.96, 3.7, 5.5, 6.7], "bonds_at_the_saddle": "C–C 1.90 Å", "log10_prefactor": 13.9}, {"step": "CCHCHCCHC* + C* → CCHCHC(C)CHC*", "times": "18", "rev-vdW-DF2": [0.17, 1.16, 0.6, 2.7, 4.3], "r²SCAN+rVV10": [0.28, 1.32, -1.2, 1.3, 3.0], "optB88-vdW": [0.17, 1.07, 1.5, 3.5, 4.9], "RPBE": [0.19, 1.01, 2.1, 4.0, 5.3], "bonds_at_the_saddle": "C–C 2.16 Å", "log10_prefactor": 12.9}, {"step": "C* + H* → CH*", "times": "17/4", "rev-vdW-DF2": [-0.05, 0.79, 4.9, 6.4, 7.5], "r²SCAN+rVV10": [0.04, 0.86, 4.2, 5.8, 7.0], "optB88-vdW": [-0.11, 0.79, 5.0, 6.4, 7.5], "RPBE": [-0.12, 0.78, 5.1, 6.6, 7.6], "bonds_at_the_saddle": "C–H 1.62 Å", "log10_prefactor": 13.4}, {"step": "CH* + C* → CHC*", "times": "17/4", "rev-vdW-DF2": [0.3, 1.35, -1.4, 1.1, 2.9], "r²SCAN+rVV10": [0.41, 1.48, -2.8, 0.0, 1.9], "optB88-vdW": [0.32, 1.36, -1.5, 1.1, 2.8], "RPBE": [0.26, 1.31, -0.9, 1.5, 3.2], "bonds_at_the_saddle": "C–C 2.12 Å", "log10_prefactor": 13.0}, {"step": "CHC* + H* → CH2C*", "times": "43/4", "rev-vdW-DF2": [0.1, 0.9, 3.8, 5.4, 6.6], "r²SCAN+rVV10": [0.18, 0.94, 3.3, 5.1, 6.3], "optB88-vdW": [-0.03, 0.91, 3.7, 5.4, 6.6], "RPBE": [-0.05, 0.89, 3.9, 5.6, 6.8], "bonds_at_the_saddle": "C–H 1.48 Å", "log10_prefactor": 13.4}, {"step": "CH2C* + H* → CH2CH*", "times": "43/4", "rev-vdW-DF2": [0.52, 0.62, 6.5, 7.7, 8.5], "r²SCAN+rVV10": [0.57, 0.66, 6.1, 7.3, 8.2], "optB88-vdW": [0.5, 0.62, 6.5, 7.7, 8.5], "RPBE": [0.49, 0.6, 6.7, 7.8, 8.6], "bonds_at_the_saddle": "C–H 1.52 Å", "log10_prefactor": 13.1}, {"step": "CH2CH* + H* → C2H4*", "times": "43/4", "rev-vdW-DF2": [0.31, 0.59, 6.7, 7.9, 8.7], "r²SCAN+rVV10": [0.35, 0.62, 6.4, 7.6, 8.4], "optB88-vdW": [0.27, 0.59, 6.7, 7.9, 8.7], "RPBE": [0.28, 0.58, 6.8, 8.0, 8.7], "bonds_at_the_saddle": "C–H 1.57 Å", "log10_prefactor": 13.1}, {"step": "C2H4* → C2H4(g)", "times": "43/4", "rev-vdW-DF2": [1.45, 1.45, 1.4, 4.1, 6.0], "r²SCAN+rVV10": [1.72, 1.72, -1.5, 1.7, 3.9], "optB88-vdW": [1.28, 1.28, 3.3, 5.6, 7.3], "RPBE": [0.53, 0.53, 11.2, 12.2, 12.9], "log10_prefactor": 16.9}, {"step": "Ru* → Ru(s)", "reaction_energy_eV": {"rev-vdW-DF2": -1.34, "r²SCAN+rVV10": -1.37, "optB88-vdW": -1.26, "RPBE": -1.24}}]}, {"dose": "(CH3)3CNH2", "sum": "5/2 (CH3)3CNH2(g) + 20 CCHCHC(C)CHC* + 45/2 CCHC* → 45/2 CCHCHCCHC* + 20 CCHCHC* + 5/2 HCN(g)", "steps": [{"step": "(CH3)3CNH2(g) → (CH3)3CNH2*", "times": "5/2", "rev-vdW-DF2": [-1.44, 0.0, 5.0, 4.9, 4.9], "r²SCAN+rVV10": [-1.65, 0.0, 5.0, 4.9, 4.9], "optB88-vdW": [-1.48, 0.0, 5.0, 4.9, 4.9], "RPBE": [-0.3, 0.0, 3.5, 3.1, 2.9]}, {"step": "(CH3)3CNH2* → CH3C(CH2)(CH3)NH2* + H*", "times": "5/2", "rev-vdW-DF2": [-0.31, 0.57, 7.8, 8.6, 9.2], "r²SCAN+rVV10": [-0.42, 0.56, 7.9, 8.7, 9.3], "optB88-vdW": [-0.15, 0.69, 6.5, 7.5, 8.3], "RPBE": [0.06, 0.85, 4.8, 6.2, 7.1], "bonds_at_the_saddle": "C–H 1.55 Å", "log10_prefactor": 13.6}, {"step": "CH3C(CH2)(CH3)NH2* → CH3C(CH)(CH3)NH2* + H*", "times": "5/2", "rev-vdW-DF2": [-0.33, 0.34, 10.5, 11.0, 11.4], "r²SCAN+rVV10": [-0.37, 0.36, 10.3, 10.9, 11.2], "optB88-vdW": [-0.25, 0.38, 10.1, 10.7, 11.1], "RPBE": [-0.23, 0.39, 10.0, 10.6, 11.0], "bonds_at_the_saddle": "C–H 1.64 Å", "log10_prefactor": 14.0}, {"step": "CH3C(CH)(CH3)NH2* → CH3C(C)(CH3)NH2* + H*", "times": "5/2", "rev-vdW-DF2": [-0.56, 0.24, 11.4, 11.7, 11.9], "r²SCAN+rVV10": [-0.64, 0.22, 11.5, 11.8, 12.0], "optB88-vdW": [-0.51, 0.27, 11.0, 11.4, 11.7], "RPBE": [-0.52, 0.29, 10.8, 11.2, 11.5], "bonds_at_the_saddle": "C–H 1.58 Å", "log10_prefactor": 13.7}, {"step": "CCHCHC(C)CHC* → CCHCHCCHC* + C*", "times": "20", "rev-vdW-DF2": [-0.17, 0.99, 3.0, 4.8, 6.1], "r²SCAN+rVV10": [-0.28, 1.05, 2.4, 4.3, 5.7], "optB88-vdW": [-0.17, 0.9, 4.0, 5.6, 6.8], "RPBE": [-0.19, 0.83, 4.7, 6.3, 7.3], "bonds_at_the_saddle": "C–C 2.16 Å", "log10_prefactor": 13.5}, {"step": "CH3C(C)(CH3)NH2* → CH3C(C)CH3* + NH2*", "times": "5/2", "rev-vdW-DF2": [-0.39, 0.97, 4.0, 5.7, 6.8], "r²SCAN+rVV10": [-0.44, 1.0, 3.6, 5.4, 6.6], "optB88-vdW": [-0.38, 0.95, 4.1, 5.8, 7.0], "RPBE": [-0.31, 1.05, 3.1, 4.9, 6.2], "bonds_at_the_saddle": "C–N 2.08 Å", "log10_prefactor": 14.2}, {"step": "CH3C(C)CH3* → CH3C(C)CH2* + H*", "times": "5/2", "rev-vdW-DF2": [-0.27, 0.71, 6.5, 7.6, 8.3], "r²SCAN+rVV10": [-0.39, 0.73, 6.3, 7.4, 8.2], "optB88-vdW": [-0.12, 0.83, 5.3, 6.5, 7.5], "RPBE": [-0.04, 0.87, 4.8, 6.2, 7.2], "bonds_at_the_saddle": "C–H 1.57 Å", "log10_prefactor": 13.8}, {"step": "CH3C(C)CH2* → CH3C(C)CH* + H*", "times": "5/2", "rev-vdW-DF2": [-0.24, 0.34, 10.6, 11.1, 11.4], "r²SCAN+rVV10": [-0.27, 0.34, 10.6, 11.0, 11.4], "optB88-vdW": [-0.2, 0.38, 10.1, 10.7, 11.1], "RPBE": [-0.22, 0.36, 10.4, 10.9, 11.2], "bonds_at_the_saddle": "C–H 1.59 Å", "log10_prefactor": 14.0}, {"step": "CH3C(C)CH* → CH3C(C)C* + H*", "times": "5/2", "rev-vdW-DF2": [0.07, 0.63, 7.6, 8.6, 9.3], "r²SCAN+rVV10": [0.05, 0.65, 7.5, 8.5, 9.2], "optB88-vdW": [0.16, 0.71, 6.8, 7.9, 8.7], "RPBE": [0.14, 0.7, 6.9, 8.0, 8.7], "bonds_at_the_saddle": "C–H 1.66 Å", "log10_prefactor": 14.2}, {"step": "CH3C(C)C* → CH3CC* + C*", "times": "5/2", "rev-vdW-DF2": [-0.26, 0.82, 5.0, 6.5, 7.6], "r²SCAN+rVV10": [-0.4, 0.82, 5.1, 6.6, 7.6], "optB88-vdW": [-0.23, 0.82, 5.0, 6.5, 7.6], "RPBE": [-0.21, 0.84, 4.9, 6.4, 7.5], "bonds_at_the_saddle": "C–C 2.05 Å", "log10_prefactor": 13.8}, {"step": "CH3CC* → CH3C* + C*", "times": "5/2", "rev-vdW-DF2": [-0.33, 0.95, 3.1, 4.8, 6.0], "r²SCAN+rVV10": [-0.43, 0.98, 2.9, 4.6, 5.9], "optB88-vdW": [-0.35, 0.95, 3.2, 4.9, 6.1], "RPBE": [-0.28, 0.96, 3.0, 4.7, 5.9], "bonds_at_the_saddle": "C–C 2.07 Å", "log10_prefactor": 13.2}, {"step": "CH3C* → CH2C* + H*", "times": "5/2", "rev-vdW-DF2": [-0.1, 0.47, 8.3, 8.9, 9.4], "r²SCAN+rVV10": [-0.18, 0.42, 8.8, 9.3, 9.8], "optB88-vdW": [-0.01, 0.56, 7.3, 8.1, 8.7], "RPBE": [0.08, 0.64, 6.5, 7.5, 8.2], "bonds_at_the_saddle": "C–H 1.61 Å", "log10_prefactor": 13.1}, {"step": "CH2C* → CHC* + H*", "times": "5/2", "rev-vdW-DF2": [-0.1, 0.81, 6.2, 7.5, 8.4], "r²SCAN+rVV10": [-0.18, 0.77, 6.6, 7.8, 8.7], "optB88-vdW": [0.03, 0.94, 4.8, 6.3, 7.4], "RPBE": [0.05, 0.93, 4.9, 6.4, 7.4], "bonds_at_the_saddle": "C–H 1.48 Å", "log10_prefactor": 14.6}, {"step": "NH2* → NH* + H*", "times": "5/2", "rev-vdW-DF2": [-0.68, 0.69, 7.2, 8.2, 9.0], "r²SCAN+rVV10": [-0.77, 0.69, 7.2, 8.2, 9.0], "optB88-vdW": [-0.62, 0.75, 6.6, 7.7, 8.5], "RPBE": [-0.55, 0.79, 6.1, 7.3, 8.2], "bonds_at_the_saddle": "N–H 1.36 Å", "log10_prefactor": 14.3}, {"step": "NH* → H* + N*", "times": "5/2", "rev-vdW-DF2": [-0.18, 1.07, 3.3, 5.1, 6.3], "r²SCAN+rVV10": [-0.25, 1.1, 3.0, 4.8, 6.1], "optB88-vdW": [-0.13, 1.12, 2.9, 4.7, 6.0], "RPBE": [-0.15, 1.09, 3.2, 5.0, 6.2], "bonds_at_the_saddle": "N–H 1.44 Å", "log10_prefactor": 14.5}, {"step": "CCHC* + H* → CHCHC*", "times": "45/2", "rev-vdW-DF2": [-0.09, 0.56, 7.3, 8.3, 9.1], "r²SCAN+rVV10": [-0.06, 0.6, 6.9, 8.0, 8.8], "optB88-vdW": [-0.17, 0.56, 7.3, 8.4, 9.1], "RPBE": [-0.14, 0.56, 7.3, 8.4, 9.1], "bonds_at_the_saddle": "C–H 1.67 Å", "log10_prefactor": 13.3}, {"step": "CHCHC* + C* → CCHCHC*", "times": "45/2", "rev-vdW-DF2": [-0.28, 1.02, 2.0, 3.9, 5.3], "r²SCAN+rVV10": [-0.14, 1.16, 0.5, 2.7, 4.2], "optB88-vdW": [-0.3, 1.04, 1.8, 3.8, 5.1], "RPBE": [-0.34, 1.01, 2.1, 4.0, 5.4], "bonds_at_the_saddle": "C–C 2.00 Å", "log10_prefactor": 12.9}, {"step": "CCHCHC* + CHC* → CCHCHCCHC*", "times": "5/2", "rev-vdW-DF2": [0.03, 1.13, 0.9, 3.0, 4.5], "r²SCAN+rVV10": [0.11, 1.23, -0.1, 2.2, 3.8], "optB88-vdW": [-0.01, 1.15, 0.8, 2.9, 4.4], "RPBE": [0.05, 1.18, 0.4, 2.6, 4.2], "bonds_at_the_saddle": "C–C 1.89 Å", "log10_prefactor": 13.0}, {"step": "C* + H* → CH*", "times": "5/2", "values": "as above"}, {"step": "CH* + N* → HCN*", "times": "5/2", "rev-vdW-DF2": [1.1, 1.74, -5.2, -1.9, 0.4], "r²SCAN+rVV10": [1.22, 1.9, -6.9, -3.3, -0.8], "optB88-vdW": [1.12, 1.76, -5.4, -2.1, 0.2], "RPBE": [1.07, 1.7, -4.8, -1.6, 0.6], "bonds_at_the_saddle": "C–N 1.88 Å", "log10_prefactor": 13.4}, {"step": "HCN* → HCN(g)", "times": "5/2", "rev-vdW-DF2": [2.05, 2.05, -4.6, -0.9, 1.7], "r²SCAN+rVV10": [2.3, 2.3, -7.3, -3.1, -0.2], "optB88-vdW": [1.86, 1.86, -2.7, 0.7, 3.1], "RPBE": [1.21, 1.21, 4.3, 6.4, 8.0], "log10_prefactor": 17.1}]}]}, "competing_reactions": {"fastest_steps_of_each_reactant_and_ligand": {"Ru(EtCp)2*": [{"step": "Ru(EtCp)2* → Ru(cyclo[C(CHCH3)CHCHCHCH])(EtCp)* + H*", "values": "as above"}, {"step": "Ru(EtCp)2* → Ru(EtCp)2(g)", "rev-vdW-DF2": [1.45, 1.45, 2.1, 4.8, 6.7], "r²SCAN+rVV10": [1.83, 1.83, -1.9, 1.5, 3.8], "optB88-vdW": [1.45, 1.45, 2.1, 4.8, 6.6], "RPBE": [-0.58, 0.0, 13.0, 13.1, 13.1], "log10_prefactor": 17.6}, {"step": "Ru(EtCp)2* → Ru(EtCp)* + (EtCp)*", "rev-vdW-DF2": [-2.26, 1.25, 0.6, 2.7, 4.2], "r²SCAN+rVV10": [-2.43, 1.25, 0.6, 2.8, 4.3], "optB88-vdW": [-2.22, 1.31, 0.0, 2.2, 3.8], "RPBE": [-1.53, 1.61, -3.2, -0.4, 1.6], "bonds_at_the_saddle": "Ru–C 2.23 Å", "log10_prefactor": 13.7}], "(CH3)3CNH2*": [{"step": "(CH3)3CNH2* → CH3C(CH2)(CH3)NH2* + H*", "values": "as above"}, {"step": "(CH3)3CNH2* → (CH3)3CNH2(g)", "rev-vdW-DF2": [1.44, 1.44, 2.4, 4.9, 6.7], "r²SCAN+rVV10": [1.65, 1.65, 0.2, 3.1, 5.1], "optB88-vdW": [1.48, 1.48, 1.9, 4.5, 6.3], "RPBE": [0.3, 0.3, 13.0, 13.1, 13.1], "log10_prefactor": 17.6}], "(EtCp)*": [{"step": "(EtCp)* → cyclo[C(CHCH3)CHCHCHCH]* + H*", "rev-vdW-DF2": [-0.63, 0.17, 12.1, 12.3, 12.4], "r²SCAN+rVV10": [-0.68, 0.17, 12.1, 12.2, 12.4], "optB88-vdW": [-0.57, 0.24, 11.4, 11.7, 11.9], "RPBE": [-0.48, 0.24, 11.3, 11.6, 11.8], "bonds_at_the_saddle": "C–H 1.46 Å", "log10_prefactor": 13.7}]}, "the_precursor_alone": {"about": "One dose and purge of the precursor on the clean face at 400 °C, in rev-vdW-DF2's simulation.", "gases_given_off_less_taken_up_per_nm2": {"H2(g)": 7.3, "Ru(EtCp)2(g)": -1.3}, "left_on_each_nm2": {"CCHCHC*": 2.7, "CCHCHC(C)CHC*": 0.63, "CCHC*": 0.59, "CCHCHCCHC*": 0.1}, "one_of_its_routes": "Ru(EtCp)2(g) → Ru(s) + 2 CCHCHC(C)CHC* + 6 H2(g)", "steps": [{"step": "Ru(EtCp)2(g) → Ru(EtCp)2*", "values": "as above"}, {"step": "Ru(EtCp)2* → Ru(cyclo[C(CHCH3)CHCHCHCH])(EtCp)* + H*", "values": "as above"}, {"step": "Ru(cyclo[C(CHCH3)CHCHCHCH])(EtCp)* → Ru(EtCp)* + cyclo[C(CHCH3)CHCHCHCH]*", "values": "as above"}, {"step": "Ru(EtCp)* → Ru(cyclo[C(CHCH3)CHCHCHCH])* + H*", "values": "as above"}, {"step": "Ru(cyclo[C(CHCH3)CHCHCHCH])* → Ru* + cyclo[C(CHCH3)CHCHCHCH]*", "values": "as above"}, {"step": "cyclo[C(CHCH3)CHCHCHCH]* → cyclo[C(CHCH2)CHCHCHCH]* + H*", "times": "2", "values": "as above"}, {"step": "cyclo[C(CHCH2)CHCHCHCH]* → cyclo[C(CHCH)CHCHCHCH]* + H*", "times": "2", "values": "as above"}, {"step": "cyclo[C(CHCH)CHCHCHCH]* → cyclo[C(CHC)CHCHCHCH]* + H*", "times": "2", "values": "as above"}, {"step": "cyclo[C(CHC)CHCHCHCH]* → CHCHCHC(CH)CHC*", "times": "2", "values": "as above"}, {"step": "CHCHCHC(CH)CHC* → CCHCHC(CH)CHC* + H*", "times": "2", "values": "as above"}, {"step": "CCHCHC(CH)CHC* → CCHCHC(C)CHC* + H*", "times": "2", "values": "as above"}, {"step": "2 H* → H2*, with no saddle by assumption", "times": "6", "note": "Many starts of H2* fell apart as they relaxed on the learned potential PET-MAD, so the simulation lets it split and rejoin with no saddle, beside any path that has one. DFT didn't test that.", "reaction_energy_eV": {"rev-vdW-DF2": 0.71, "r²SCAN+rVV10": 0.77, "optB88-vdW": 0.67, "RPBE": 0.66}}, {"step": "H2* → H2(g)", "times": "6", "rev-vdW-DF2": [0.52, 0.52, 9.1, 9.9, 10.5], "r²SCAN+rVV10": [0.69, 0.69, 7.3, 8.5, 9.3], "optB88-vdW": [0.44, 0.44, 9.9, 10.6, 11.1], "RPBE": [0.28, 0.28, 11.6, 12.0, 12.3], "log10_prefactor": 14.5}, {"step": "Ru* → Ru(s)", "values": "as above"}]}, "by_thermodynamics": {"about": "Each reactant's most favourable overall reaction by itself or with the film, whatever its rate, among the calculated solids and this network's gases, by rev-vdW-DF2's free energy at 300 °C.", "Ru(EtCp)2": {"reaction": "Ru(EtCp)2(g) → Ru(s) + 19/2 C(s) + 9/2 CH4(g)", "electronic energy, and free energy at 200, 300 and 400 °C with each gas at 1 bar, in eV": {"rev-vdW-DF2": [-4.77, -7.06, -7.48, -7.89], "r²SCAN+rVV10": [-4.83, -7.13, -7.55, -7.95], "optB88-vdW": [-4.96, -7.26, -7.68, -8.08], "RPBE": [-3.83, -6.12, -6.54, -6.95]}, "agreement": "The functionals agree on the sign at 300 °C, where they differ by up to 1.14 eV, or 16% of its mean size."}, "(CH3)3CNH2": {"reaction": "(CH3)3CNH2(g) → 5/4 C(s) + 1/2 N2(g) + 11/4 CH4(g)", "electronic energy, and free energy at 200, 300 and 400 °C with each gas at 1 bar, in eV": {"rev-vdW-DF2": [-0.53, -2.19, -2.48, -2.77], "r²SCAN+rVV10": [-0.49, -2.15, -2.44, -2.73], "optB88-vdW": [-0.62, -2.29, -2.58, -2.87], "RPBE": [-0.92, -2.58, -2.88, -3.17]}, "agreement": "The functionals agree on the sign at 300 °C, where they differ by up to 0.44 eV, or 17% of its mean size."}}, "decomposition_in_the_gas": {"method": "Single points in Gaussian bases in our DFT code, on PBE0-D3(BJ) structures, for the single steps that a search with the learned potential OrbMol-v2 found likeliest. Saddles have transition-state theory's rates, and bonds that break without one a ceiling, from rejoining at every collision. The rates are for 10 Pa of the vapour in 100 Pa of N2, and are forward ones alone, so less is lost where the products rejoin. Surfaces, chains and routes of several steps aren't counted, and can be far faster. Against 5 measured rates of silanes' and aluminium alkyls' eliminations at high pressure, the rates were off by a mean factor of 18.1 in ωB97M-V, 19.8 in PBE0-D3(BJ) and 86.0 in r²SCAN-D4. As free-energy barriers, in ωB97M-V, 8 differences between them of over 0.2 eV (0.68 on average) were 29% off, and 100% had the right sign. So ωB97M-V missed our pass mark (tenfold, with differences under 50% off and 85% right in sign). No transition metal's rate was checked, nor the slowing at low pressure. These rates aren't in the simulation.", "Ru(EtCp)2": {"fastest_at_400_°C": "Ru(EtCp)2 → Ru(cyclo[C(CH2)CHCHCHCH])(EtCp) + CH3", "log10 of a ceiling on the calculated channels' forward rate per second at 200, 300 and 400 °C": {"ωB97M-V": [-18.3, -11.7, -7.0], "PBE0-D3(BJ)": [-16.8, -10.4, -5.9], "r²SCAN-D4": [-13.3, -7.5, -3.5], "ωB97M(2)": [-18.6, -11.9, -7.2], "CCSD(T)": [-17.8, -11.2, -6.6]}}, "(CH3)3CNH2": {"fastest_at_400_°C": "(CH3)3CNH2 → CH3C(CH3)NH2 + CH3", "log10 of a ceiling on the calculated channels' forward rate per second at 200, 300 and 400 °C": {"ωB97M-V": [-17.9, -11.6, -7.0], "PBE0-D3(BJ)": [-16.1, -9.9, -5.6], "r²SCAN-D4": [-13.8, -7.9, -3.9], "ωB97M(2)": [-18.6, -12.3, -7.6], "CCSD(T)": [-18.3, -11.8, -7.1]}}}}, "simulated_growth": {"about": "Simulated every 25 °C. Growth is the metal's atoms a nm² in the last cycle, and counts from 0.15. It's unlimited, as in chemical vapour deposition, if it's over 30 or if a dose of the precursor by itself still deposits over a quarter as much after 200 to 1,900 s of it, on the shared steps, which lack any traps or routes that this cycle's add. That deposit may then still be changing, by tenfold or more. What one reactant deposits otherwise is named at about that share, and etching is a net loss of the metal. Such rates assume an endless supply of gas. Self-limited growth needn't be saturated, since the cycle may clear the residues that stop a reactant by itself. A window is where growth is self-limited, the metal's share of the deposit is within 9 at.% of the film's, the precursor doesn't go on depositing with its residues, and no foreign solid is named. One is named only if it's favoured at the end of every dose (in unlimited growth, of the precursor's), among the elements and the incomplete set of compounds, nearly all binary, that were calculated. The face also has to hold over one atom a nm² of each of its foreign elements, even if only in whole ligands, so a solid may be favoured within a window too. Of several, the one that gains most for each of its atoms is named, though another may be more stable. All four functionals put every checked deposition from a halide, a carbonyl or RuO4 too far uphill, by about half of its enthalpy's mean size, so a lack of growth, or etching, may be false even where they agree.", "doubt": "The precursor's carbon has no sink in the model's main runs, so any that stays shuts the face, and limits the growth by assumption. A lack of deposition by the precursor alone, or a window's upper end, is therefore no sign that it's stable. In the other limit, if its carbon can also become graphite with no barrier, which may be too easy, the precursor alone first goes on depositing at 250 °C in rev-vdW-DF2. Only bare C atoms and chains become graphite, so any other fragments can jam the face, and delay that by over 100 K.", "rev-vdW-DF2": {"outcomes": {"50 to 650 °C": "no growth of Ru, with solid C favoured"}, "°C": [100, 150, 200, 250, 300, 350, 400], "Ru in a cycle": [0, 0, 0, 0, 0, 0, 0], "Ru from the precursor alone, with no sink for its carbon": [0, 0, 0, 0, 0, 0, 0], "Ru from the precursor alone, if its residues can form solids, and its carbon graphite, with no barrier": [0, 0, 0, 1.8, 3.1, 43, 700], "C left in broken ligands by its first dose": [18, 18, 18, 18, 18, 18, 18], "at_400_°C_where_the_cycles_give_no_growth": {"left_on_each_nm2": {"CCHCHC(C)CHC*": 2.4, "CCHCHC*": 0.64, "N*": 0.55, "CCHC*": 0.26}}}, "r²SCAN+rVV10": {"outcomes": {"50 to 650 °C": "no growth of Ru, with solid C favoured"}, "°C": [100, 150, 200, 250, 300, 350, 400], "Ru in a cycle": [0, 0, 0, 0, 0, 0, 0], "Ru from the precursor alone, with no sink for its carbon": [0, 0, 0, 0, 0, 0, 0], "Ru from the precursor alone, if its residues can form solids, and its carbon graphite, with no barrier": [0, 0, 0, 1.6, 1.9, 4.8, 87], "C left in broken ligands by its first dose": [20, 19, 19, 19, 18, 18, 18], "at_400_°C_where_the_cycles_give_no_growth": {"left_on_each_nm2": {"CCHCHC(C)CHC*": 2.0, "CCHCHC*": 1.2, "N*": 0.46, "CCHC*": 0.25}}}, "optB88-vdW": {"outcomes": {"50 to 650 °C": "no growth of Ru, with solid C favoured"}, "°C": [100, 150, 200, 250, 300, 350, 400], "Ru in a cycle": [0, 0, 0, 0, 0, 0, 0], "Ru from the precursor alone, with no sink for its carbon": [0, 0, 0, 0, 0, 0, 0], "Ru from the precursor alone, if its residues can form solids, and its carbon graphite, with no barrier": [0, 0, 0, 1.9, 3.5, 43, 640], "C left in broken ligands by its first dose": [18, 18, 18, 18, 17, 17, 15], "at_400_°C_where_the_cycles_give_no_growth": {"left_on_each_nm2": {"CCHCHC(C)CHC*": 2.4, "N*": 1.2, "CCHCHC*": 0.63, "CCHC*": 0.2}}}, "RPBE": {"outcomes": {"50 to 200 °C": "no growth of Ru", "225 to 650 °C": "no growth of Ru, with solid C favoured"}, "°C": [100, 150, 200, 250, 300, 350, 400], "Ru in a cycle": [0, 0, 0, 0, 0, 0, 0], "Ru from the precursor alone, with no sink for its carbon": [0, 0, 0, 0, 0, 0, 0], "Ru from the precursor alone, if its residues can form solids, and its carbon graphite, with no barrier": [0, 0, 0, 0, 0, 0, 0], "C left in broken ligands by its first dose": [0, 0, 0, 0, 0, 0, 0], "at_400_°C_where_the_cycles_give_no_growth": {"left_on_each_nm2": {"C*": 3.0, "N*": 0.73}}}, "rev-vdW-DF2, if every adsorbate crowds every other": {"50 to 650 °C": "no growth of Ru, with solid C favoured"}}, "one_simulated_cycle": {"about": "Cycle 100 of rev-vdW-DF2's simulation at 400 °C, on each nm². Only the largest amounts are given.", "doses": [{"dose": "Ru(EtCp)2", "gases_given_off_less_taken_up": {}, "left_after_its_purge": {"CCHCHC(C)CHC*": 2.4, "CCHCHC*": 0.64, "N*": 0.55, "CCHC*": 0.26}}, {"dose": "(CH3)3CNH2", "gases_given_off_less_taken_up": {}, "left_after_its_purge": {"CCHCHC(C)CHC*": 2.4, "CCHCHC*": 0.64, "N*": 0.55, "CCHC*": 0.26}}]}, "simulated_window_up_to_400_°C": {"rev-vdW-DF2": "none", "r²SCAN+rVV10": "none", "optB88-vdW": "none", "RPBE": "none", "agreement": "No functional has one.", "rev-vdW-DF2, if every adsorbate crowds every other": "none"}}